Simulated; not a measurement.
{"formula": "Rb2Mn(SO4)2·6H2O", "space_group": "P2_1/c", "property": "surface energy and band edges", "of": {"face": "(0 0 1)", "termination": "H (out of OH2), with half a plane of H at 0.24 Å, OH (out of OH2) at 0.49 Å and 2 O at 0.92 Å beneath it as cut"}, "method": {"name": "r²SCAN+U (U = 1.7 eV on Mn) on a slab, with HSE06 for the band edges that are marked so", "program": "dft", "known_error": "Magnets with a gap are untested, and on ten faces of other crystals ionisation energies were on average 0.8 eV too low in r²SCAN and 0.4 eV off in HSE06, and up to 1.7 and 1.1 too low. No slab in those tests had a U."}, "notes": ["The slab was started in the crystal's magnetic order, and no other was tried at the face.", "The moments are sizes, for each element's outermost atoms, however deep those lie. Each is within a sphere whose radius is about 0.4 of its atom's shortest bond, so a change in that bond at the face changes the value by that alone.", "The cut isn't flat, but goes round some atoms.", "With a U, the d or f electrons at a face may have several states, and no other was sought.", "The slab is bare and stoichiometric. A learned potential (PET-OMat) chose its cut and starting positions, from which r²SCAN+U relaxed it, with its middle held. A reconstruction may have been missed.", "The remaining notes are on the crystal's structure and ground state.", "In our tests on oxides of divalent Mn or Ni, the gap in r²SCAN with a U was mostly too narrow, by up to 1.8 eV.", "r²SCAN+U can choose the wrong magnetic order, or give one to a crystal that really has none."], "caution": "Some of these results are doubtful; see the notes after them.", "structure": {"cell": {"a": 6.265, "b": 12.537, "c": 9.226, "beta": 105.67}, "sites": [["Rb", "4e", 0.3472, 0.1507, 0.6337], ["Mn", "2a", 0, 0, 0], ["H", "4e", 0.0168, 0.6913, 0.6542], ["H", "4e", 0.0781, 0.6024, 0.7788], ["H", "4e", 0.0921, 0.1285, 0.2515], ["H", "4e", 0.3227, 0.0961, 0.2233], ["H", "4e", 0.3316, 0.6478, 0.5242], ["H", "4e", 0.349, 0.5649, 0.4015], ["S", "4e", 0.272, 0.6363, 0.0948], ["O", "4e", 0.0172, 0.1177, 0.823], ["O", "4e", 0.0594, 0.6745, 0.1192], ["O", "4e", 0.1683, 0.1157, 0.1735], ["O", "4e", 0.2298, 0.572, 0.9559], ["O", "4e", 0.3086, 0.572, 0.4966], ["O", "4e", 0.3918, 0.5689, 0.224], ["O", "4e", 0.4148, 0.7291, 0.0852]], "relaxed_in": "r²SCAN+U (U = 1.7 eV on Mn)", "starting_structure": "a measured one from the Crystallography Open Database", "slab": {"atoms": 186, "thickness_A": 26.6, "surface_cell": {"a": 6.26, "b": 12.54, "gamma": 90.0}}}, "values": {"surface_energy_J_per_m2": 0.32, "ionisation_energy_eV": 5.43, "electron_affinity_eV": 1.26, "ionisation_energy_hse06_eV": 6.21, "electron_affinity_hse06_eV": 0.92, "gap_at_face_eV": 4.17, "tensile_surface_stress_averaged_over_directions_N_per_m": 0.2, "outer_atoms_move_out_from_slab_middle_A": {"H": -1.14}, "moment_within_spheres_of_topmost_atoms_μB": {"Mn": 4.28}, "their_moment_within_spheres_in_the_crystal_μB": {"Mn": 4.27}}, "ground_state": {"method": "r²SCAN+U", "program": "dft", "energy_above_hull_meV_per_atom": 0, "magnetic_order": "ferromagnetic", "kind_of_order_is_decided_in_this_method": false}, "notes_on_the_results": {"notes": ["Relaxing moves H atoms by up to 2.1 Å, so the values are of a face that has rearranged, and may no longer end as it was cut.", "The cut breaks 5.1 Rb–O (3.02 to 3.07 Å) bonds per nm², besides 2.5 Rb–O (3.64 Å) contacts and 10.2 H···O (1.70 to 1.81 Å) hydrogen bonds, for the two new faces together.", "The remaining notes are on the crystal's structure and ground state.", "The magnetic order is undecided, since the lowest states are too close to rank with confidence.", "The gap depends on the order: in r²SCAN+U and on the same k-points, another state, with opposed spins and no net moment, has a gap that is 0.07 eV wider."]}, "run_times": {"this_property": ["The learned potential PET-OMat, first guess at the structure, which DFT may not use (62 atoms): 24 s on 4 vCPUs (AMD EPYC).", "The learned potential PET-OMat, screening and relaxations of candidate slabs, 5 runs: from 14 s (at most 96 atoms) to 33 min (at most 200 atoms, 13 faces) on 16 vCPUs (AMD EPYC), summing to 52 min.", "r²SCAN+U relaxation in a fixed cell, 7 runs (spin-polarised, cell with vacuum): from 77 s (62 atoms, 6 k-points, 9 steps) to 11 min (310 atoms, 4 k-points, 7 steps) on 16 vCPUs, summing to 37 min.", "r²SCAN+U single point, 13 runs (spin-polarised): from 24 s (62 atoms, 4 k-points, cell with vacuum) to 6.3 min (310 atoms, 4 k-points, cell with vacuum) on 16 vCPUs (Intel Xeon), summing to 28 min.", "r²SCAN+U single point with band energies, 5 runs (spin-polarised): from 19 s (62 atoms, 12 k-points, bands at 1 k-point) to 18 min (310 atoms, 4 k-points, bands at 12 k-points, cell with vacuum) on 16 vCPUs (Intel Xeon), summing to 34 min.", "HSE06 single point with band energies (62 atoms, 12 k-points, bands at 1 k-point, spin-polarised): 59 s on 32 vCPUs (Intel Xeon).", "HSE06 single point, 3 runs (spin-polarised, cell with vacuum): from 93 s (62 atoms, 4 k-points) to 5.4 min (186 atoms, 1 k-point) on 16 vCPUs (Intel Xeon), summing to 10 min.", "Together these used 44 vCPU-hours.", "These runs were for 4 cuts of its faces together."]}}